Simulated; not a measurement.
{"formula": "Ac(CN2)F", "space_group": "P2_1/m", "property": "refractive index and optical absorption", "method": {"name": "r²SCAN by independent particles, moved to HSE06's gap, without excitons, local fields, phonons or spin–orbit coupling", "program": "dft", "known_error": "In our tests on 54 crystals with direct gaps over 1.2 eV, it missed the refractive index measured below the gap by 3% on average, while Abbe numbers were about a quarter too high, and absorption near the edge was often only half the measured."}, "notes": ["Local fields, which are strong in a molecule or a molecular ion, would lower the index most along its bonds, and can halve the birefringence.", "The onsets rest on HSE06's gap, which is too narrow in such halides, and leave out excitons, which lower a real edge and so take back part of that error. In our tests on five, that gap lay from 1.5 eV under the measured edge of absorption to 0.3 above it.", "Coordinates of k are in the reciprocal axes of the conventional cell.", "The remaining notes are on the crystal's structure and ground state.", "The gap in r²SCAN is typically 20 to 30% too narrow, by our tests."], "structure": {"cell": {"a": 5.453, "b": 4.159, "c": 6.683, "beta": 104.74}, "sites": [["Ac", "2e", 0.1883, 0.25, 0.2978], ["C", "2e", 0.3336, 0.25, 0.8151], ["N", "2e", 0.1514, 0.25, 0.8919], ["N", "2e", 0.5066, 0.25, 0.7283], ["F", "2e", 0.8346, 0.25, 0.4735]], "relaxed_in": "r²SCAN", "starting_structure": "a calculated one from the Alexandria database"}, "values": {"refractive_index_at_long_wavelengths": 1.93, "electronic_permittivity": 3.73, "refractive_index_at_589_nm": 1.97, "refractive_index_at_589_nm_by_polarisation": {"at 41° from c": 1.77, "along b": 1.79, "at 27° from a": 2.3}, "birefringence_at_long_wavelengths": 0.485, "birefringence_at_589_nm": 0.531, "abbe_number": 35, "onset_of_direct_absorption_at_1_per_μm_eV": 5.14, "onset_above_band_gap_eV": 0.45, "onset_of_direct_absorption_at_10_per_μm_eV": 5.64, "direct_absorption_at_589_nm_per_μm": 0, "efficiency_of_an_ideal_solar_cell_0.5_μm_thick_by_direct_absorption_percent": 0.0}, "ground_state": {"method": "r²SCAN", "program": "dft", "energy_above_hull_meV_per_atom": 7, "magnetic_order": "none"}, "notes_on_the_results": {"notes": ["Every transition is moved up by 0.76 eV, which makes the least direct gap 4.93 eV, as in HSE06. The band gap in HSE06 is 4.70 eV, and without phonons nothing is absorbed between the two.", "The transition across r²SCAN's least direct gap, at the zone-boundary point k = (0.5, 0, 0), is forbidden or nearly so: its Kane energy 2|p|²/m is under 0.01 eV. The first transition at that point whose mean Kane energy is 1 eV or more lies 0.74 eV higher.", "Some polarisation reaches 1 per μm at 5.13 eV, and at 5.79 eV all of them do, a spread of 0.66 eV. The first polarisation lies at 32° from a and the last at 41° from c, 85° apart.", "Up to 12 eV, the mean ε₂, smoothed by 0.1 eV, has peaks of 5.4 at 6.8 eV, 5.6 at 7.4 eV and 3.1 at 9.2 eV.", "The remaining notes are on the crystal's structure and ground state.", "The crystal lies 7 meV per atom above another structure of this formula, one built by analogy with a form of LaCN₂F, in space group Cmcm."]}, "run_times": {"this_property": ["HSE06 single point with band energies (10 atoms, 36 k-points, bands at 5 k-points): 18 s on 16 vCPUs (Intel Xeon).", "r²SCAN single point with independent-particle optics, 2 runs (10 atoms, 120 k-points): 29 s (1 k-point for the optics, 43 empty bands) and 9.4 min (56 empty bands, k·p interpolation between the k-points) on 4 vCPUs (Intel Xeon).", "Together these used 44 vCPU-minutes."]}}